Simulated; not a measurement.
{"formula": "Ti3W", "space_group": "Fm-3m", "property": "magnetic moments under pressure", "method": {"name": "r²SCAN, from cells of slightly less and more volume with the shape and atoms relaxed, at 0 K", "program": "dft", "known_error": "In our tests of r²SCAN on three strongly magnetic metals, the net moment's fall with pressure was within 12% of the measured one in two of them, but three times too small in YFe₂, and in 29 crystals whose d ln m/d ln V was 1 or more, another meta-GGA found no magnetic order in half, and typically differed by a factor of two in the rest."}, "notes": ["The values leave out spin–orbit coupling.", "The remaining notes are on the crystal's structure and ground state.", "r²SCAN can give a metal moments that are too large, or that the real one lacks, and can choose the wrong order."], "values": {"log_moment_slope_with_log_volume": 0.97, "hydrostatic_bulk_modulus_GPa": 153}, "structure": {"cell": {"a": 6.418}, "sites": [["Ti", "4a", 0, 0, 0], ["Ti", "8c", 0.25, 0.25, 0.25], ["W", "4b", 0.5, 0.5, 0.5]], "relaxed_in": "r²SCAN", "starting_structure": "an ordered model of a disordered alloy, made by putting other elements into a structure from the Materials Project or the Crystallography Open Database and relaxing it with the learned potential PET-OMat"}, "ground_state": {"method": "r²SCAN", "program": "dft", "energy_above_hull_meV_per_atom": 81, "magnetic_order": "ferromagnetic"}, "notes_on_the_results": {"notes": ["With 2% less and more volume (steps of 0.02 in ln V), and the shape and atoms relaxed, in the same magnetic order, the pressure changes by +3.18 and −2.94 GPa, which is a bulk modulus of 153 GPa.", "The integral of the spin density's size, which is 0.78 μB per atom, changes by −1.74% when squeezed and by +2.13% when stretched, so d ln m/d ln V is 0.97. The net moment changes by +0.030 and −0.027 μB per formula unit.", "The remaining notes are on the crystal's structure and ground state.", "Another structure of this formula, one from Alexandria in space group P2_1/m, lies 12 meV per atom below the crystal."]}, "run_times": {"this_property": ["r²SCAN relaxation in a fixed cell, 3 runs (4 atoms, 15×15×15 k-mesh, spin-polarised, 1 step): 4 to 5 s each on 16 vCPUs (AMD EPYC), summing to 14 s."]}}